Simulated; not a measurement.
{"formula": "KCaScBr6", "space_group": "P-31c", "property": "relaxed structure and formation energy", "method": {"name": "r²SCAN+rVV10", "program": "dft"}, "notes": ["A learned potential took the relaxation's first steps, and DFT finished it. No distortion of lower symmetry was looked for, except any that an order of spins or orbitals brings, so the crystal may be unstable against one.", "The hull is built from a list of measured and predicted phases of these elements, in the same method. Most of those were relaxed by a learned potential and then loosely by DFT, which in a few left the potential's cell as it was.", "In our tests the cohesive energies of 22 transition metals missed by 0.4 eV per atom on average, and a compound carries its elements' errors in proportion.", "The formation energy is relative to bcc K, fcc Ca, hcp Sc (ferromagnetic in r²SCAN+rVV10, unlike the real metal; the moments lower that metal by about 40 meV per Sc atom) and solid Br₂.", "Our list of phases has no other structure of this formula, so none was compared.", "The gap of a halide in r²SCAN+rVV10 is typically 25 to 35% too narrow, by our tests."], "structure": {"cell": {"a": 7.189, "c": 13.555}, "sites": [["K", "2b", 0, 0, 0], ["Ca", "2c", "1/3", "2/3", 0.25], ["Sc", "2d", "2/3", "1/3", 0.25], ["Br", "12i", 0.0231, 0.38, 0.6348]], "relaxed_in": "r²SCAN+rVV10", "before_relaxation": {"source": "a calculated one from the Alexandria database", "space_group": "P-31c", "cell": {"a": 7.292, "c": 14.279}, "sites": [["K", "2b", 0, 0, 0], ["Ca", "2c", "1/3", "2/3", 0.25], ["Sc", "2d", "2/3", "1/3", 0.25], ["Br", "12i", 0.024, 0.3815, 0.6402]]}}, "values": {"formation_energy_eV_per_atom": -2.076, "energy_above_hull_meV_per_atom": 17, "cohesive_energy_eV_per_atom": 3.88, "band_gap_eV": 3.81, "gap_is_direct": false, "least_direct_gap_eV": 3.83, "density_g_per_cm3": 3.3, "volume_Å3_per_atom": 33.71, "magnetic_order": "none", "dimensions_of_bonding": 3, "is_polar": false, "nearest_neighbours_Å": {"Sc–Br": 2.66, "Ca–Br": 2.87, "K–Br": 3.22}, "neighbours": {"K": "6 Br at 3.22 Å [KBr₆ octahedron]", "Ca": "6 Br at 2.87 Å [CaBr₆ octahedron, angles 79 to 96°]", "Sc": "6 Br at 2.66 Å [ScBr₆ octahedron, angles 87 to 96°]", "Br": "1 Sc at 2.66 Å, 1 Ca at 2.87 Å and 1 K at 3.22 Å"}, "lowest_mixture_of_other_formulas": [{"formula": "KCaBr3", "space_group": "Cmcm", "share_of_atoms": 0.556, "formation_energy_eV_per_atom": -2.205, "structure_is_from": "the Materials Project"}, {"formula": "ScBr3", "space_group": "R-3", "share_of_atoms": 0.444, "formation_energy_eV_per_atom": -1.954, "structure_is_by_analogy": true}], "energy_above_that_mixture_meV_per_atom": 17}, "notes_on_the_results": {"notes": ["Through its 6 Br, Ca shares edges with 3 Sc. Through its 6 Br, Sc shares edges with 3 Ca. That count leaves out K.", "No moments survive from a start with parallel spins.", "The band gap is indirect, from a point near k = (0.28, 0, 0) to M. At their nearest, the two edges' k-points lie 0.22 Å⁻¹ apart. The least direct gap lies at M. Here k is in the reciprocal axes of the conventional cell."], "on_the_method": {"known_error": "On compounds with a large volume per atom in our tests, it missed measured formation enthalpies by 0.06 eV per atom and volumes by 1.7% on average. Its competing phases and elements may have used any of our builds. Put on one zero, their energies agreed within 0.13 meV per atom in nine of ten, but about one magnetic run in fifty ended in another state."}}, "run_times": {"relaxation_and_ground_state": ["The learned potential PET-MAD, first guess at the structure, which DFT may not use (18 atoms): 10 s on 4 vCPUs (AMD EPYC).", "r²SCAN+rVV10 single point, 2 runs (18 atoms): 7 s (75 k-points) and 11 s (32 k-points, spin-polarised) on 16 vCPUs (AMD EPYC).", "r²SCAN+rVV10 relaxation (18 atoms, 32 k-points, 7 steps): 14 s on 16 vCPUs (AMD EPYC).", "r²SCAN+rVV10 single point with band energies, 2 runs (18 atoms, 32 k-points): 9 s (bands at 30 k-points) and 9 s (bands at 22 k-points) on 16 vCPUs (AMD EPYC).", "Together these used 14 vCPU-minutes."]}}